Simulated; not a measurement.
{"formula": "CuPtSe4", "space_group": "P2/m", "property": "orbital make-up of the electronic states", "method": {"name": "r²SCAN, with Löwdin's projections of the states", "program": "our DFT code", "known_error": "In our tests on 61 crystals, our DFT code and VASP agreed within 0.05 eV on a centre and 1 point on a share nine times in ten, but another choice of orbitals often changes a share by 10 to 60% of itself, and typically moves a centre by 0.1 eV, or by 0.3 for an early metal's d and 0.7 for a metal's p."}, "notes": ["Our DFT code projects the states on free atoms' orbitals, made orthogonal by Löwdin's method, and our own script averages over energy, so counts and shares are approximate.", "A shell's centre is the mean energy of the middle 80% of its filled states, over all its element's atoms, and its marks are the means around their 10% and 90% points. Its count includes its share of the bonds, so a formally empty shell has one too.", "Energies are from the Fermi level, and states are counted down to −12 eV, or −17 for Se 4p. A shell may have gaps between its marks, so its centre is a mean and needn't be a level. Weight in a distant band can pull a mark far out, and the centre too.", "Densities of states are of both spins, and are converged to about 5%, except beside narrow peaks and in dips. Those at the Fermi level are averaged over about 0.1 eV, so beside a steep edge they take in its tail.", "The rest of the states lies in shells that aren't named, such as most elements' outer s, or in no orbital, as between the atoms. Most metals' empty p shells aren't projected on, so their neighbours' counts and shares take in part of that weight.", "These states are calculated without spin–orbit coupling, which would split Pt 5d and Se 4p."], "values": {"filled_shells": {"Cu 3d": {"electrons_per_atom": 9.6, "centre_eV": -3.24, "lower_mark_eV": -4.5, "upper_mark_eV": -2.2}, "Pt 5d": {"electrons_per_atom": 8.5, "centre_eV": -4.59, "lower_mark_eV": -6.5, "upper_mark_eV": -2.5}, "Se 4p": {"electrons_per_atom": 4.3, "centre_eV": -4.03, "lower_mark_eV": -6.8, "upper_mark_eV": -1.3}}, "states_at_the_fermi_level_per_eV_per_atom": 0.42, "mean_states_per_eV_per_atom_in_ranges_from_the_fermi_level": {"−1.5 to 0 eV": 0.26, "−0.3 to 0 eV": 0.38, "0 to 0.3 eV": 0.47, "0 to 1.5 eV": 0.6}, "shares_at_the_fermi_level_percent": {"Se 4p": 67, "Cu 3d": 14, "Pt 5d": 12, "the rest": 7}, "states_at_the_fermi_level_per_eV_per_atom_of_its_element": {"Cu 3d": 0.36, "Pt 5d": 0.29, "Se 4p": 0.42}}, "structure": {"cell": {"a": 4.88, "b": 3.672, "c": 6.978, "beta": 92.9}, "sites": [["Cu", "1a", 0, 0, 0], ["Pt", "1f", 0, 0.5, 0.5], ["Se", "2m", 0.302, 0, 0.3815], ["Se", "2n", 0.2149, 0.5, 0.8368]], "relaxed_in": "r²SCAN", "starting_structure": "a calculated one from the Alexandria database"}, "ground_state": {"method": "r²SCAN", "program": "our DFT code", "energy_above_hull_meV_per_atom": 63, "magnetic_order": "none"}, "notes_on_the_results": {"notes": ["Within 1.5 eV of the Fermi level the density of states, per eV and atom and averaged over about 0.1 eV, is highest (0.76) at the upper end of that range. Within 1.5 eV of the Fermi level it is lowest (0.096) at −0.65 eV."]}, "run_times": {"this_property": ["Our DFT code, r²SCAN single point with density of states (6 atoms, 350 k-points, 2,520-point k-mesh for the density of states): 27 s on 16 vCPUs (AMD EPYC)."]}}